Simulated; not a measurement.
{"formula": "YPdPt4", "space_group": "F-43m", "property": "orbital make-up of the electronic states", "method": {"name": "r²SCAN, with Löwdin's projections of the states", "program": "our DFT code", "known_error": "In our tests on 61 crystals, our DFT code and VASP agreed within 0.05 eV on a centre and 1 point on a share nine times in ten, but another choice of orbitals often changes a share by 10 to 60% of itself, and typically moves a centre by 0.1 eV, or by 0.3 for an early metal's d and 0.7 for a metal's p."}, "notes": ["Our DFT code projects the states on free atoms' orbitals, made orthogonal by Löwdin's method, and our own script averages over energy, so counts and shares are approximate.", "A shell's centre is the mean energy of the middle 80% of its filled states, over all its element's atoms, and its marks are the means around their 10% and 90% points. Its count includes its share of the bonds, so a formally empty shell has one too.", "Energies are from the Fermi level, and states are counted down to −12 eV, or −17 for Y 4d. A shell may have gaps between its marks, so its centre is a mean and needn't be a level. Weight in a distant band can pull a mark far out, and the centre too.", "Densities of states are of both spins, and are converged to about 5%, except beside narrow peaks and in dips. Those at the Fermi level are averaged over about 0.1 eV, so beside a steep edge they take in its tail.", "The rest of the states lies in shells that aren't named, such as most elements' outer s, or in no orbital, as between the atoms. Most metals' empty p shells aren't projected on, so their neighbours' counts and shares take in part of that weight.", "The d shell of Y is wide enough to take in part of the neighbours' states, so its weight in the filled states and at the Fermi level can be too high.", "These states are calculated without spin–orbit coupling, which would split Pt 5d."], "caution": "The crystal's structure or ground state is in some doubt; see the notes after the results.", "structure": {"cell": {"a": 7.479}, "sites": [["Y", "4a", 0, 0, 0], ["Pd", "4c", 0.25, 0.25, 0.25], ["Pt", "16e", 0.6246, 0.6246, 0.6246]], "relaxed_in": "r²SCAN", "starting_structure": "a calculated one from the Open Quantum Materials Database"}, "values": {"filled_shells": {"Y 4d": {"electrons_per_atom": 2.0, "centre_eV": -3.08, "lower_mark_eV": -5.8, "upper_mark_eV": -0.6}, "Pd 4d": {"electrons_per_atom": 9.5, "centre_eV": -1.69, "lower_mark_eV": -3.8, "upper_mark_eV": -0.7}, "Pt 5d": {"electrons_per_atom": 8.9, "centre_eV": -3.41, "lower_mark_eV": -5.8, "upper_mark_eV": -1.0}}, "states_at_the_fermi_level_per_eV_per_atom": 0.57, "mean_states_per_eV_per_atom_in_ranges_from_the_fermi_level": {"−1.5 to 0 eV": 1.41, "−0.3 to 0 eV": 0.46, "0 to 0.3 eV": 0.81, "0 to 1.5 eV": 0.4}, "shares_at_the_fermi_level_percent": {"Pt 5d": 57, "Y 4d": 15, "Pd 4d": 7, "the rest": 21}, "states_at_the_fermi_level_per_eV_per_atom_of_its_element": {"Y 4d": 0.51, "Pd 4d": 0.24, "Pt 5d": 0.49}}, "ground_state": {"method": "r²SCAN", "program": "our DFT code", "energy_above_hull_meV_per_atom": 0, "magnetic_order": "none"}, "notes_on_the_results": {"notes": ["Within 1.5 eV of the Fermi level the density of states, per eV and atom and averaged over about 0.1 eV, is highest (2.62) at −1.00 eV. It stays above half of that from −1.63 to −0.58 eV, which reaches beyond those 1.5 eV. Within 1.5 eV of the Fermi level it is lowest (0.18) at +1.25 eV.", "The remaining notes are on the crystal's structure and ground state.", "Learned potentials relaxed some other structures of this formula and put them higher, and DFT didn't calculate them, so one may still be lower."]}, "run_times": {"this_property": ["Our DFT code, r²SCAN single point with density of states (6 atoms, 8×8×8 k-mesh, 15×15×15 k-mesh for the density of states): 29 s on 4 vCPUs (AMD EPYC)."]}}